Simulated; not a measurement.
{"formula": "K2CaI4", "space_group": "Pbam", "property": "electric field gradients and quadrupole couplings", "method": {"name": "r²SCAN+rVV10", "program": "dft", "known_error": "In our tests on 74 crystals, 83 quadrupole couplings of various elements lay typically 10% from the measured ones, and within 25% four times in five, though small ones can be far off."}, "notes": ["The gradients are for atoms at rest. Vzz is the tensor's principal value of largest size. A coupling is the size of eQVzz/h, for the isotope's tabulated quadrupole moment Q (Stone, IAEA, INDC(NDS)-0833, 2021). A site's number counts its element's sites in the structure's order.", "Spin–orbit coupling is left out, which can move the gradients at and beside I. In our tests it moved some heavy elements' by next to nothing, and Bi's in Bi₂Se₃ by over half.", "The remaining notes are on the crystal's structure and ground state.", "The gap of a halide in r²SCAN+rVV10 is typically 25 to 35% too narrow, by our tests.", "With spin–orbit coupling a gap in r²SCAN+rVV10 is usually too narrow, so it needn't be nearer the real one than the gap without."], "caution": "Some of these results are doubtful; see the notes after them.", "values": {"sites": {"K": {"Vzz_1e21_V_per_m2": -0.89, "asymmetry": 0.94, "isotope": "39K", "quadrupole_coupling_size_MHz": 1.3, "highest_NQR_line_MHz": 0.737}, "Ca": {"Vzz_1e21_V_per_m2": -1.4, "asymmetry": 0.55, "isotope": "43Ca", "quadrupole_coupling_size_MHz": 1.38, "highest_NQR_line_MHz": 0.286}, "I1": {"Vzz_1e21_V_per_m2": -8.6, "asymmetry": 0.26, "Vzz_axis": "at 85° to its shortest bond (to Ca)", "isotope": "127I", "quadrupole_coupling_size_MHz": 143, "highest_NQR_line_MHz": 42.4}, "I2": {"Vzz_1e21_V_per_m2": 4.99, "asymmetry": 0.45, "Vzz_axis": "at 14° to its shortest bond (to Ca)", "isotope": "127I", "quadrupole_coupling_size_MHz": 83.0, "highest_NQR_line_MHz": 24.0}}}, "structure": {"cell": {"a": 8.694, "b": 14.222, "c": 4.742}, "sites": [["K", "4g", 0.0893, 0.3211, 0], ["Ca", "2b", 0, 0, 0.5], ["I", "4g", 0.2319, 0.0502, 0], ["I", "4h", 0.1248, 0.7973, 0.5]], "relaxed_in": "r²SCAN+rVV10", "starting_structure": "a calculated one from the Alexandria database"}, "ground_state": {"method": "r²SCAN+rVV10", "program": "dft", "energy_above_hull_meV_per_atom": 6, "magnetic_order": "none"}, "notes_on_the_results": {"notes": ["By Löwdin's projections, I1's p orbital along the axis of Vzz holds 1.90 electrons, and the two across it 1.84 each on average; I2's p orbital along the axis of Vzz holds 1.85 electrons, and the two across it 1.90 each on average. These counts move charge from anions to cations, so they compare only between sites with like neighbours, and to about 0.03 electron. In our tests an imbalance of under 0.2 electron followed the gradient poorly.", "Where the asymmetry is near 1, Vzz's sign and axis say little."]}, "run_times": {"this_property": ["r²SCAN+rVV10 single point with electric field gradients (14 atoms, 72 k-points): 62 s on 4 vCPUs (Intel Xeon).", "r²SCAN+rVV10 single point (14 atoms, 72 k-points): 1.7 min on 4 vCPUs (Intel Xeon).", "Together these used 11 vCPU-minutes."]}}